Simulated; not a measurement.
{"material": "Fd-3m La₂Zr₂O₇(110) on Fm-3m Pt(110)", "what": "A dielectric film's permittivity, and the inverse capacitance of its ideal interface, calculated in r²SCAN+rVV10", "check_against_measurements": "The interface capacitance from this method failed its check against measurements, so it is only an ideal, abrupt interface's and shouldn't be taken for a real device's. On six measured capacitors it did worse than guessing, being about 60 m²/F too low for two of amorphous Al₂O₃, for which sapphire stood in, and from 7 too low to 9 too high for the others. The permittivities were far better than guessing, but also missed the bars that were set beforehand: the static one through a few crystals with soft modes, and the electronic one narrowly.", "cell": {"method": "Both lattices are from r²SCAN+rVV10 in VASP, and the electrode is strained to fit the film. This is the pair's smallest fit, whose faces needn't be those that would grow. The learned potential PET-MAD, with D3's dispersion, relaxed 32 placings and chose the endings and how the two lie. r²SCAN+rVV10 in our DFT code then relaxed the stack to 0.01 eV/Å, within any symmetry that it nearly had, and with the electrode's last 3 Å held where that potential left it. The DFT runs have no spin. It wasn't searched for unstable modes, and nothing tests whether the two would react.", "film": {"bulk_lattice_lengths_A": [10.784, 10.784, 10.784], "atoms": 132, "thickness_between_outer_atoms_A": 23.0, "plane_at_the_interface_before_relaxing": "1 La and 1 Zr and 2 O"}, "electrode": {"bulk_lattice_lengths_A": [3.935, 3.935, 3.935], "atoms": 56, "thickness_between_outer_atoms_A": 8.7, "plane_at_the_interface_before_relaxing": "8 Pt", "strain_in_the_plane": "−3.1% and −3.1%"}, "shortest_distance_across": "2.03 Å, from the electrode's Pt to the film's O"}, "definitions": "The permittivity is along the film's normal. For a film of thickness t, 1/C per area is t/(ε ε₀) plus this one interface's inverse capacitance, and a capacitor's other interface adds its own. t counts from where the film would begin if all its atoms had the density of its middle, and each Å by which that plane is moved into the film adds 11.29/ε m²/F. A negative value only means that the film acts thinner than t. The added oxide thickness is the same quantity in Å of SiO₂. The electrode's imperfect screening is included. A small part of that, the Fermi level's rise within its bands, was worked out from its levels outside the program. Here t counts from 1.83 Å above the electrode's highest atom. Our DFT code's own output counts t from the input's dielectric_boundary, midway between the two sides, and lacks that small part, so it prints another value.", "with_relaxed_ions": {"method": "r²SCAN+rVV10, on 4×3 k-points with 0.15 eV of Gaussian smearing. A charged sheet over the film draws in 3×10¹² electrons per cm², and the values come from a straight line through the potential's change in the film. The ions relax in its field, at 0 K, with the film free along its normal and in shear but clamped in its plane. Constant forces cancel those that the first relaxation left.", "program": "Our DFT code (PAW, 500 eV)", "known_error": "The permittivity was a median of 4% from measurements at room temperature, on 39 crystals, but four of the five measured above 30 came out 18 to 110% too high. The inverse capacitance failed its check, and in trials on about 40 stacks a thicker film, a tighter relaxation or an electrode's finer k-mesh moved it by up to 0.8 m²/F, but for one that then fell into another structure.", "errors_from_the_lines_bend_and_any_leak_alone": {"permittivity": 0.1, "inverse_capacitance_m2_per_F": 0.03}, "static_permittivity": 28.0, "inverse_interface_capacitance_m2_per_F": 2.7, "added_oxide_thickness_A": 0.9}, "with_frozen_ions": {"method": "r²SCAN+rVV10, on 4×3 k-points with 0.15 eV of Gaussian smearing. A charged sheet over the film draws in 3×10¹² electrons per cm², and the values come from a straight line through the potential's change in the film. The ions are frozen.", "program": "Our DFT code (PAW, 500 eV)", "known_error": "The permittivity was 5% too high on average, against 36 measured crystals. This inverse capacitance wasn't compared with measurements. A k-mesh twice as fine moved it by up to 0.3 m²/F on ten electrodes. VASP repeated it within 0.5 on five of the six stacks that had a value in both codes.", "errors_from_the_lines_bend_and_any_leak_alone": {"permittivity": 0.02, "inverse_capacitance_m2_per_F": 0.1}, "electronic_permittivity": 4.48, "inverse_interface_capacitance_m2_per_F": 3.5, "added_oxide_thickness_A": 1.2}, "bulk_crystal": {"method": "The dielectric response of the film's bulk crystal in r²SCAN+rVV10, along the film's normal, at 0 K and in a fixed cell", "program": "our DFT code", "known_error": "Against measurements, the electronic value was 5% too high on average (41 crystals). The static one was a median of 5% off (43), but up to 60% too high where a mode is soft, and over three times too high in rutile.", "pressure_at_this_lattice_GPa": 0.1, "static_permittivity": 28.1, "electronic_permittivity": 4.48}, "structure": {"about": "As relaxed above. The first 132 atoms are the film's.", "cell_in_the_plane_A": [[7.625, 0.0], [0.0, 10.784]], "symbols": "O O La Zr O O La La Zr Zr O O O O O O O O O O La La Zr Zr O O O O La La Zr Zr O O O O O O O O O O La La Zr Zr O O O O La La Zr Zr O O O O O O O O O O La La Zr Zr O O O O La La Zr Zr O O O O O O O O O O La La Zr Zr O O O O La La Zr Zr O O O O O O O O O O La La Zr Zr O O O O La La Zr Zr O O O O O O O O La Zr O O Pt Pt Pt Pt Pt Pt Pt Pt Pt Pt Pt Pt Pt Pt Pt Pt Pt Pt Pt Pt Pt Pt Pt Pt Pt Pt Pt Pt Pt Pt Pt Pt Pt Pt Pt Pt Pt Pt Pt Pt Pt Pt Pt Pt Pt Pt Pt Pt Pt Pt Pt Pt Pt Pt Pt Pt", "positions_A": "2.10 2.75 39.51; 5.53 2.75 39.51; 7.63 4.20 39.31; 3.81 3.85 39.21; 5.30 5.39 39.00; 2.32 5.39 39.00; 5.73 1.38 37.51; 1.89 1.38 37.51; 5.63 6.57 37.38; 2.00 6.57 37.38; 7.63 2.93 37.47; 3.81 0.15 37.45; 3.81 7.50 37.46; 0.00 6.11 37.73; 3.81 3.19 37.37; 0.00 10.62 37.48; 5.44 5.33 35.85; 6.07 8.10 36.03; 1.56 8.10 36.03; 2.19 5.33 35.85; 3.81 9.40 35.79; 7.63 3.90 35.40; 3.81 3.97 35.42; 7.63 9.51 35.76; 2.24 2.68 35.19; 1.59 10.75 35.20; 6.04 10.75 35.20; 5.39 2.68 35.19; 1.88 6.82 33.65; 5.75 6.82 33.65; 1.91 1.28 33.63; 5.72 1.28 33.63; 3.81 8.12 33.72; 0.00 5.42 33.63; 0.00 2.21 33.64; 3.81 0.49 33.59; 0.00 8.56 33.70; 3.81 4.95 33.64; 1.58 -0.02 32.05; 2.23 2.68 32.07; 5.39 2.68 32.07; 6.04 -0.02 32.05; 0.00 4.07 31.70; 3.81 9.45 31.79; 0.00 9.40 31.79; 3.81 4.02 31.72; 6.05 8.06 31.45; 5.39 5.38 31.41; 2.24 5.38 31.41; 1.58 8.06 31.45; 5.72 1.34 29.84; 1.91 1.34 29.84; 5.71 6.73 29.84; 1.91 6.73 29.84; 0.00 2.69 29.83; 3.81 -0.01 29.86; 3.81 7.62 29.85; 0.00 5.86 29.84; 3.81 3.15 29.83; 0.00 10.29 29.85; 5.39 5.39 28.26; 6.05 8.08 28.27; 1.58 8.08 28.27; 2.24 5.39 28.26; 3.81 9.42 27.96; 0.00 4.03 27.91; 3.81 4.04 27.91; 0.00 9.43 27.95; 2.23 2.69 27.60; 1.58 0.00 27.61; 6.05 0.00 27.61; 5.40 2.69 27.60; 1.91 6.73 26.03; 5.72 6.73 26.03; 1.90 1.34 26.03; 5.72 1.34 26.03; 3.81 8.08 26.05; 0.00 5.38 26.02; 0.00 2.22 26.02; 3.81 0.46 26.03; 0.00 8.56 26.03; 3.81 4.90 26.02; 1.57 0.00 24.45; 2.24 2.68 24.43; 5.39 2.68 24.43; 6.05 0.00 24.45; 0.00 4.06 24.08; 3.81 9.45 24.16; 0.00 9.42 24.12; 3.81 4.02 24.09; 6.04 8.08 23.80; 5.39 5.37 23.82; 2.23 5.37 23.82; 1.59 8.08 23.80; 5.70 1.39 22.24; 1.92 1.39 22.24; 5.73 6.69 22.24; 1.90 6.69 22.24; 0.00 2.71 22.17; 3.81 0.02 22.25; 3.81 7.60 22.23; 0.00 5.87 22.28; 3.81 3.15 22.18; 0.00 10.33 22.20; 5.40 5.34 20.70; 6.06 8.06 20.67; 1.56 8.06 20.67; 2.23 5.34 20.70; 3.81 9.29 20.44; 7.63 4.01 20.14; 3.81 4.11 20.17; 7.63 9.35 20.35; 2.25 2.71 19.87; 1.63 -0.04 19.97; 5.99 -0.04 19.97; 5.38 2.71 19.87; 1.95 6.67 18.40; 5.68 6.67 18.40; 1.83 1.25 18.49; 5.79 1.25 18.49; 3.81 8.21 18.48; 0.00 5.52 18.50; 7.63 2.13 18.42; 3.81 0.73 18.18; 7.63 8.70 18.41; 3.81 5.17 18.44; 1.48 0.05 16.79; 6.15 0.05 16.79; 3.81 9.62 16.61; 7.63 9.31 16.48; 5.88 8.12 16.50; 1.75 8.12 16.50; 1.91 2.84 6.00; 3.81 1.49 7.32; 1.91 0.15 8.85; 3.81 1.48 10.32; 1.92 0.18 11.86; 3.81 1.52 13.36; 1.84 0.19 14.68; 5.72 2.84 6.00; 0.00 1.49 7.32; 5.72 0.15 8.85; 0.00 1.48 10.32; 5.71 0.18 11.86; 0.00 1.56 13.25; 5.78 0.19 14.68; 1.91 5.53 6.00; 3.81 4.19 7.32; 1.91 2.84 8.85; 3.81 4.18 10.28; 1.92 2.85 11.73; 3.81 4.16 13.27; 1.90 2.85 14.64; 5.72 5.53 6.00; 0.00 4.19 7.32; 5.72 2.84 8.85; 0.00 4.19 10.28; 5.71 2.85 11.73; 0.00 4.17 13.26; 5.73 2.85 14.64; 1.91 8.23 6.00; 3.81 6.88 7.32; 1.91 5.54 8.85; 3.81 6.90 10.29; 1.91 5.52 11.71; 3.81 6.81 13.24; 1.91 5.49 14.59; 5.72 8.23 6.00; 0.00 6.88 7.32; 5.72 5.54 8.85; 0.00 6.90 10.29; 5.71 5.52 11.71; 0.00 6.80 13.20; 5.72 5.49 14.59; 1.91 0.14 6.00; 3.81 9.58 7.32; 1.91 8.23 8.85; 3.81 9.60 10.33; 1.92 8.23 11.80; 3.81 9.61 13.28; 1.88 8.18 14.47; 5.72 0.14 6.00; 0.00 9.58 7.32; 5.72 8.23 8.85; 0.00 9.59 10.32; 5.71 8.23 11.80; 0.00 9.60 13.20; 5.74 8.18 14.47"}, "run_times": ["structure search with the learned potential PET-MAD and D3 (188 atoms): 341 s on 16 vCPUs (Intel Xeon).", "r²SCAN+rVV10 relaxation of the stack in our DFT code, with no result: 332 s on 16 vCPUs (AMD EPYC).", "r²SCAN+rVV10 relaxation of the stack in our DFT code (188 atoms): 706 s on 32 vCPUs (AMD EPYC).", "r²SCAN+rVV10 gating of the stack with frozen ions in our DFT code (188 atoms): 1,152 s on 32 vCPUs (AMD EPYC).", "r²SCAN+rVV10 gating of the stack with relaxed ions in our DFT code (188 atoms): 1,873 s on 60 vCPUs (AMD EPYC).", "r²SCAN+rVV10 dielectric response of the bulk crystal in our DFT code (22 atoms): 235 s on 16 vCPUs (AMD EPYC)."]}